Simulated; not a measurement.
{"material": "amorphous Nd₀.₇P₀.₃O₁.₈ on GaN", "family": "amorphous insulators on GaN and silicon carbide", "design": {"channel": "GaN", "host": "Nd", "guest": "P", "share": 0.3, "nitrogen": 0}, "what": "one cell of amorphous Nd₀.₇P₀.₃O₁.₈", "formula": "Nd25O65P11", "method": "Quenched from the melt with the learned potential PET-MAD, which also gave the vibrations, and relaxed with its cell in r²SCAN (our DFT code). The gap with vibrations is from one snapshot, so its difference from the gap at rest is noisy. A gap is at Γ. It passes over one filled level for every 20 anions, and up to as many empty ones that are spread over fewer than ten atoms. The optical permittivity is from r²SCAN in VASP.", "check_against_measurements": {"summary": "Barriers for holes were compared with 18 photoemission values from three groups, mostly of simple oxides on GaN. A change of insulator within one group's values was 0.63 eV off, against 1.03 eV for predicting no change, but among the metal oxides alone it was hardly better than predicting no change. Barriers for electrons failed the same check (1.6 eV off, no better than no change), and oxynitrides, the interface's own dipole and the other properties are unchecked.", "properties": {"barrier for holes": {"bar": "missed, with an error in a change of 0.63 eV, where 0.5 was allowed and predicting no change gives 1.03", "least_change_taken_as_resolved": "0.65 eV"}}, "failed": {"barrier for electrons": "an error in a change of 1.63 eV, against a bar of 0.50 and 1.60 for predicting no change"}}, "known_limit": "Against 12 measured cases on GaN and SiC, ten of this method's conduction edges were within about 0.8 eV, as often high as low. MgO's was about 3 eV too low, and that of an oxide of Al and Ti 1.5 eV too high. So a change in the barrier for electrons between insulators was no better than predicting none. Where our DFT code holds a lanthanide's 4f shell in the core, it uses pslibrary's PAW files with an added f projector. That projector was set by agreement with VASP, so a repeat in VASP isn't wholly independent.", "caveats": ["The learned potential treated Nd as La. DFT has Nd with its 4f shell in the core, so the edges leave out any 4f levels.", "By our own rule, a cell is partly crystallised if its cations' strongest Bragg peak is over half a perfect crystal's. Glassy ones have 0.15 to 0.4 of it, and some lie between.", "The hybrid's gaps of these glasses can miss those of real films by about 2 eV either way. Silica's is 9.9 eV against a measured 8.9 (Afanas'ev and Stesmans, 2000), and MgO's barriers on GaN are 2.3 eV for holes and 0.1 for electrons, against a measured 1.2 and 2.8 (Supardan and colleagues, 2019)."], "quench_ps": 14.1, "partly_crystallised": false, "density_g_cm3": 5.242, "optical_permittivity_zz": 3.247, "gap_ev": {"r2scan": 4.62, "hse06": 5.608, "dielectric_dependent_pbe0": 6.872, "dielectric_dependent_pbe0_with_vibrations": 6.637}, "cations": {"Nd": {"anions_around": 7.12, "median_bond_angstrom": 2.465}, "P": {"anions_around": 4.0, "median_bond_angstrom": 1.543}}, "largest_force_left_ev_angstrom": 0.051, "structure_from_learned_potential": {"lattice_angstrom": [[11.814, 0.0, 0.0], [0.0, 11.814, 0.0], [0.0, 0.0, 11.814]], "sites_fractional": [["O", 0.2706, 0.8988, 0.5032], ["Nd", 0.1318, 0.4985, 0.6964], ["Nd", 0.3235, 0.9504, 0.956], ["O", 0.1918, 0.3588, 0.4904], ["Nd", 0.4576, 0.1862, 0.3273], ["O", 0.0063, 0.3082, 0.6646], ["O", 0.8545, 0.1783, 0.7407], ["Nd", 0.6817, 0.4014, 0.2881], ["O", 0.9032, 0.9525, 0.8598], ["O", 0.6102, 0.7993, 0.325], ["Nd", 0.6626, 0.9488, 0.9083], ["O", 0.3067, 0.0638, 0.7497], ["O", 0.2742, 0.2453, 0.2073], ["O", 0.5051, 0.4833, 0.041], ["P", 0.3167, 0.3912, 0.5107], ["Nd", 0.2565, 0.6908, 0.3989], ["O", 0.1173, 0.9552, 0.8662], ["O", 0.9921, 0.2194, 0.9596], ["Nd", 0.7736, 0.5506, 0.5429], ["O", 0.4333, 0.81, 0.6614], ["O", 0.4494, 0.2267, 0.7553], ["Nd", 0.4645, 0.6819, 0.9557], ["O", 0.6221, 0.0828, 0.2239], ["O", 0.4411, 0.9792, 0.395], ["O", 0.3854, 0.0778, 0.1364], ["O", 0.7158, 0.8774, 0.7133], ["O", 0.0533, 0.6908, 0.4168], ["O", 0.2956, 0.7774, 0.8737], ["O", 0.5949, 0.4662, 0.5744], ["O", 0.6414, 0.7009, 0.628], ["Nd", 0.1725, 0.6819, 0.0337], ["P", 0.0076, 0.9191, 0.9328], ["P", 0.7002, 0.7479, 0.7343], ["O", 0.6427, 0.2402, 0.4175], ["O", 0.795, 0.3572, 0.6429], ["O", 0.8936, 0.4329, 0.9164], ["O", 0.189, 0.3401, 0.8281], ["P", 0.551, 0.6843, 0.3416], ["O", 0.0412, 0.7967, 0.6062], ["Nd", 0.8035, 0.272, 0.9306], ["O", 0.9849, 0.1087, 0.3398], ["O", 0.0006, 0.5819, 0.096], ["O", 0.2721, 0.5096, 0.018], ["O", 0.6809, 0.5792, 0.9862], ["P", 0.987, 0.7065, 0.5285], ["Nd", 0.8989, 0.9498, 0.6394], ["O", 0.243, 0.6515, 0.6024], ["P", 0.7075, 0.082, 0.1239], ["Nd", 0.5893, 0.2882, 0.6036], ["Nd", 0.3525, 0.4612, 0.1922], ["O", 0.3305, 0.4258, 0.6368], ["Nd", 0.1051, 0.1616, 0.8048], ["P", 0.4332, 0.0978, 0.7414], ["O", 0.9824, 0.5875, 0.585], ["Nd", 0.0953, 0.173, 0.4807], ["O", 0.0104, 0.7897, 0.9476], ["O", 0.6288, 0.7459, 0.842], ["Nd", 0.8844, 0.6211, 0.9341], ["P", 0.3157, 0.1839, 0.0999], ["O", 0.3264, 0.8017, 0.0899], ["O", 0.0613, 0.0621, 0.6329], ["O", 0.8647, 0.744, 0.5073], ["O", 0.0412, 0.3463, 0.1821], ["P", 0.3085, 0.9623, 0.3985], ["Nd", 0.2393, 0.8313, 0.6921], ["O", 0.474, 0.6605, 0.2379], ["O", 0.6994, 0.3921, 0.0856], ["Nd", 0.0801, 0.407, 0.9901], ["O", 0.2023, 0.5869, 0.2454], ["Nd", 0.4731, 0.8852, 0.1952], ["Nd", 0.5614, 0.8893, 0.5453], ["O", 0.2836, 0.8844, 0.2977], ["Nd", 0.0306, 0.1505, 0.1519], ["Nd", 0.7886, 0.1043, 0.3783], ["Nd", 0.383, 0.3864, 0.8713], ["O", 0.4983, 0.3563, 0.2629], ["O", 0.4326, 0.5614, 0.8144], ["O", 0.6602, 0.1312, 0.0124], ["O", 0.8121, 0.6859, 0.7474], ["Nd", 0.4479, 0.6058, 0.6285], ["O", 0.4929, 0.0691, 0.6292], ["O", 0.8097, 0.157, 0.16], ["P", 0.8848, 0.2634, 0.6454], ["O", 0.8417, 0.4682, 0.378], ["O", 0.2166, 0.1391, 0.0267], ["O", 0.7503, 0.9854, 0.5144], ["O", 0.0106, 0.9757, 0.0485], ["Nd", 0.0131, 0.5133, 0.2762], ["O", 0.7403, 0.9594, 0.0995], ["O", 0.6226, 0.3907, 0.8903], ["O", 0.0809, 0.5736, 0.8631], ["O", 0.8857, 0.2, 0.5313], ["O", 0.348, 0.4914, 0.4335], ["O", 0.5192, 0.8766, 0.0057], ["O", 0.6344, 0.5888, 0.3649], ["P", 0.628, 0.4617, 0.9998], ["O", 0.3888, 0.2667, 0.0344], ["O", 0.3975, 0.2898, 0.4921], ["O", 0.49, 0.0344, 0.8407], ["O", 0.2591, 0.0813, 0.3895], ["O", 0.4702, 0.7069, 0.4435]]}, "structure_after_r2scan": {"lattice_angstrom": [[11.279, -0.133, 0.104], [-0.133, 11.693, -0.231], [0.104, -0.231, 11.983]], "sites_fractional": [["O", 0.3011, 0.8918, 0.5205], ["Nd", 0.1286, 0.4889, 0.6921], ["Nd", 0.3334, 0.9545, 0.9559], ["O", 0.1843, 0.3463, 0.5035], ["Nd", 0.448, 0.1811, 0.3256], ["O", 0.9986, 0.2993, 0.6757], ["O", 0.804, 0.1966, 0.7306], ["Nd", 0.6874, 0.3761, 0.2784], ["O", 0.9007, 0.9634, 0.8597], ["O", 0.6113, 0.7807, 0.2929], ["Nd", 0.6755, 0.9591, 0.9148], ["O", 0.3098, 0.0672, 0.764], ["O", 0.2567, 0.2335, 0.2118], ["O", 0.5001, 0.4976, 0.0479], ["P", 0.3156, 0.3833, 0.5166], ["Nd", 0.2696, 0.6735, 0.4034], ["O", 0.123, 0.9563, 0.8635], ["O", 0.9812, 0.223, 0.9535], ["Nd", 0.7684, 0.5467, 0.522], ["O", 0.4413, 0.8013, 0.6791], ["O", 0.4633, 0.2331, 0.7616], ["Nd", 0.472, 0.6878, 0.9527], ["O", 0.6125, 0.0741, 0.2244], ["O", 0.4571, 0.9791, 0.3939], ["O", 0.3885, 0.0809, 0.1327], ["O", 0.6984, 0.8929, 0.7169], ["O", 0.0605, 0.6745, 0.4176], ["O", 0.2974, 0.7778, 0.8765], ["O", 0.5875, 0.4657, 0.5652], ["O", 0.6537, 0.6942, 0.6419], ["Nd", 0.1719, 0.6859, 0.0175], ["P", 0.0067, 0.9281, 0.9324], ["P", 0.7097, 0.7624, 0.7392], ["O", 0.6396, 0.2286, 0.4131], ["O", 0.7945, 0.3719, 0.623], ["O", 0.8862, 0.4393, 0.8959], ["O", 0.1896, 0.3387, 0.8256], ["P", 0.5515, 0.6717, 0.3363], ["O", 0.0515, 0.7931, 0.6003], ["Nd", 0.7907, 0.278, 0.9181], ["O", 0.984, 0.1152, 0.3327], ["O", 0.9927, 0.593, 0.0777], ["O", 0.2659, 0.5111, 0.0119], ["O", 0.6844, 0.5902, 0.991], ["P", 0.9919, 0.6963, 0.5282], ["Nd", 0.8965, 0.9272, 0.6372], ["O", 0.2447, 0.6426, 0.6067], ["P", 0.7069, 0.0948, 0.1307], ["Nd", 0.5882, 0.2855, 0.5953], ["Nd", 0.3459, 0.4546, 0.185], ["O", 0.3321, 0.4215, 0.6409], ["Nd", 0.1051, 0.1571, 0.8055], ["P", 0.4423, 0.1023, 0.7495], ["O", 0.9787, 0.5812, 0.5879], ["Nd", 0.0891, 0.1642, 0.4846], ["O", 0.0034, 0.7987, 0.9491], ["O", 0.6516, 0.7503, 0.8543], ["Nd", 0.8825, 0.6297, 0.9176], ["P", 0.3101, 0.1828, 0.1014], ["O", 0.3265, 0.8035, 0.0891], ["O", 0.0523, 0.058, 0.6361], ["O", 0.8666, 0.737, 0.5053], ["O", 0.0419, 0.3604, 0.1613], ["P", 0.3203, 0.9519, 0.4119], ["Nd", 0.2417, 0.8206, 0.6985], ["O", 0.4449, 0.6397, 0.2599], ["O", 0.703, 0.403, 0.0856], ["Nd", 0.0691, 0.4142, 0.9762], ["O", 0.2007, 0.5743, 0.2529], ["Nd", 0.4716, 0.8837, 0.1976], ["Nd", 0.558, 0.8882, 0.5542], ["O", 0.2896, 0.8658, 0.3161], ["Nd", 0.0248, 0.1659, 0.1485], ["Nd", 0.7861, 0.0914, 0.38], ["Nd", 0.3838, 0.3918, 0.8771], ["O", 0.4922, 0.3481, 0.2582], ["O", 0.4399, 0.5621, 0.8139], ["O", 0.6599, 0.1422, 0.022], ["O", 0.8413, 0.7369, 0.7462], ["Nd", 0.4516, 0.602, 0.6326], ["O", 0.4979, 0.0688, 0.6352], ["O", 0.7971, 0.1847, 0.1827], ["P", 0.8707, 0.2677, 0.6412], ["O", 0.8462, 0.4615, 0.3659], ["O", 0.2132, 0.1307, 0.0242], ["O", 0.7544, 0.9656, 0.5091], ["O", 0.011, 0.9907, 0.0449], ["Nd", 0.0039, 0.5279, 0.2541], ["O", 0.762, 0.9805, 0.099], ["O", 0.6157, 0.3967, 0.8983], ["O", 0.0834, 0.5829, 0.852], ["O", 0.8783, 0.1965, 0.5303], ["O", 0.3461, 0.4823, 0.4405], ["O", 0.527, 0.8828, 0.0103], ["O", 0.6374, 0.5746, 0.3486], ["P", 0.6282, 0.4718, 0.0063], ["O", 0.3773, 0.2782, 0.0427], ["O", 0.3967, 0.28, 0.4943], ["O", 0.5031, 0.0421, 0.8453], ["O", 0.2597, 0.067, 0.4059], ["O", 0.4922, 0.7067, 0.4523]]}, "run_times": ["r²SCAN and HSE06 on the channel's crystal in our DFT code (4 atoms): 11 s on 16 vCPUs (Intel Xeon).", "melt, quench and vibrations of the glass with PET-MAD, 6 runs (101 atoms): 1,680 to 4,231 s each on 4 vCPUs (AMD EPYC).", "r²SCAN relaxation of the glass in our DFT code, 6 runs (101 atoms): 338 to 724 s each on 16 vCPUs (Intel Xeon).", "levels of the glass in our DFT code, once with HSE06 and twice with dielectric-dependent PBE0, 6 runs (101 atoms): 313 to 523 s each on 16 vCPUs (Intel Xeon).", "melt and quench of the insulator on the channel with PET-MAD, 10 runs (278 atoms): 534 to 1,595 s each on 16 vCPUs (AMD EPYC, Intel Xeon).", "r²SCAN relaxation of the stack in our DFT code, 10 runs (368 atoms): 575 to 1,674 s each on 16 vCPUs (Intel Xeon)."]}